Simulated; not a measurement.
{"title": "Selective deposition: the packing of a layer of Hthd [2,2,6,6-tetramethyl-3,5-heptanedione (enol)] on amorphous Al₂O₃ with 7.2 OH per nm²", "series": [{"series": "Selective deposition: a layer of Hthd [2,2,6,6-tetramethyl-3,5-heptanedione (enol)] on each surface", "what_changes": "the surface"}, {"series": "Selective deposition: a layer of each inhibitor on amorphous Al₂O₃ with 7.2 OH per nm²", "what_changes": "the inhibitor"}], "layer": "a layer of C₁₁H₁₉O₂ from Hthd, held by O–Al bonds, in place of some of the face's OH", "equation": "Hthd + OH* → C₁₁H₁₉O₂* + H₂O", "notation": "A star marks what is bound to the surface.", "method": {"slab": "The slab was cut from a glass that the learned potential PET-MAD-S 1.6 quenched from the melt, and that r²SCAN+rVV10 relaxed to zero stress. Its lower part is held, and carries three split water molecules. That potential placed the water, and annealed the slab, and r²SCAN+rVV10 then chose among several forms. For this record DFT relaxed all but the 52 held atoms of the slab's 111 (Al₃₆H₁₄O₆₁), in a periodic cell of 10.36 by 10.70 Å at 90° (1.11 nm²) that is 32.5 Å high.", "dft": "Plane-wave PAW DFT, with a cutoff of 540 eV (around which the plane waves fade out), the Γ point alone, Gaussian smearing of 0.01 eV and a dipole correction. Each gas is one molecule in a box, at the same cutoff. Structures were converged on r²SCAN+rVV10's own forces, nearly always to 0.04 eV/Å, and to 0.1 unless a doubt says otherwise, by our optimiser, in which a learned potential only chooses the next point. Each energy is then a single point with a search for lower electronic states, magnetic ones included. The values in HSE06-D3(BJ), optB88-vdW, rev-vdW-DF2 and ωB97M-V are such single points on r²SCAN+rVV10's structures, and not those methods' own minima or saddles.", "form": "Its form is the product of a first reaction on the clean face: condensation of its O–H with the face's O–H group. Our rule on r²SCAN+rVV10's rates picked it as the likeliest to last, of the forms that were calculated.", "search": "Molecules were added one at a time, from 261 starts in all, which the potential PET-MAD (PET-MAD-S 1.6, learned from r²SCAN without spin), with D3(BJ) added, relaxed and ranked. In that search each took the lowest site that was left, and the earlier ones kept theirs, though DFT may have preferred other sites at each coverage. The best were also annealed from 450 K with a second learned potential. At each listed coverage DFT took a few steps from the best few of each search, and relaxed the lowest. A lower packing may exist."}, "known_errors": ["This method's transition states missed our check against measurements: r²SCAN+rVV10 put 18 of 19, mostly of small molecules on silicon and metals, lower against the gas than experiments do, and was off by 0.38 eV on average (76% of their mean size, or 3.7 decades in a rate at 250 °C), and rev-vdW-DF2 by 0.30 eV (59%). A second check judged r²SCAN+rVV10's mean errors by pass marks that we fixed beforehand. Its measurements are mostly of small molecules, and its desorptions mostly of weakly bound ones, near 200 K. The 55 free-energy barriers to desorption from metals were 22% off, mostly too high, which passes, but is no better than guessing one value for all (rev-vdW-DF2 was 30% off, mostly too low, and misses). Without Au and Ag r²SCAN+rVV10's error is 32%, which would miss. The 31 on bare oxides and graphite were 18% off, which passes (rev-vdW-DF2 was 29% off, and misses). The 20 prefactors of desorption were 1.5 decades off, mostly too high, which only just passes, but is no better than guessing one value for all. The 16 free-energy barriers to a first reaction on metals were 26% off, mostly too low, which misses (rev-vdW-DF2 was 26% off, mostly too low, and misses). The 14 free-energy barriers to a layer's decomposition on metals were 51% off, mostly too high, which misses, and is no better than guessing one value for all (rev-vdW-DF2 was 50% off, and misses). The worst was four times too high, in a perfect layer that left its fragments no free site, and 3 more layers gave no value. The 10 chances that a precursor reacts at a collision were 4.2 decades off, too high in 8, which misses, and is no better than guessing one value for all (rev-vdW-DF2 was 4.0 decades off, too high in 8, and misses). About half of those references are our estimates from the dose that saturates a face, whereas the calculation is for its best site. The 12 chances that H₂ or CH₄ reacts at a collision with a metal were 1.6 decades off, too high in 12, which passes (rev-vdW-DF2 was 1.0 decades off, too high in 10, and passes). The 43 full layers' densities were 27% off, which misses. On metals the outcome was right for 42 of 43 molecules that react on heating, and 18 of 27 that leave whole, which misses. Another 5 of its slowest cases hadn't ended. No rate was checked for a precursor of Mo, Ru or Hf, on a native oxide, or for any precursor on a layer.", "Of 30 random early layers that were searched again, twice as hard and from another seed, 28 (nine on conductors) were compared in r²SCAN+rVV10, as the other two had since been given another form. The full layer's count changed in 10 (36%), by one molecule in seven and by two in three, so its density is rough. At the same coverage the mean energy of adding moved by 0.05 eV on average (4% of its mean size), either way. The first molecule's moved by over 0.1 eV in five, and by 0.69 eV (32%) at most.", "This is one patch of 1.1 nm² of one glass, whose sites differ from each other and from other patches'.", "Every molecule takes one form, that of the first on the clean face, and counts only if it lies about as close to the face as that. Later reactions, such as further bonds to the face or cross-links, are left out, as are the barriers to adding each molecule. The cell holds a whole number of molecules, so the density comes in steps of 0.90 per nm². A real layer has disorder and gaps that so small a cell can't show.", "Energies are electronic ones, extrapolated to no smearing, with no zero-point, thermal or entropy terms and no spin–orbit coupling. They hold for this slab and coverage, and the slab's size wasn't varied for this case.", "These are calculated steps on ideal slabs, and no forecast of whether or where a film grows, even where the methods agree. A rule that we built on such steps called 22 of 50 published cases of selective deposition rightly (44%), where always saying “no selectivity” gets 25.", "The Al₂O₃ slab isn't in its lowest form. The values here count from the slab as it was prepared, unless they say otherwise."], "coverages": {"about": "An energy of adding is the equation's, for each molecule that was added since the row before, and is negative where that is favourable. Heights are those of each molecule's top atom above the clean face's four highest heavy atoms. The hidden share and the widest opening (a circle's diameter) are of the molecules' van der Waals spheres, seen from straight above. The spacing is the mean distance to the nearest molecule's foot. Charges are Bader's, for each molecule's largest fragment. All but the energies are r²SCAN+rVV10's.", "in_order": [{"molecules": 0, "per_nm2": 0.0, "protons_on_the_face": {"O–H": 8}, "dipole_e_Å": -0.24, "levels_from_the_vacuum_eV": {"highest_filled": -6.72, "lowest_empty": -2.13}}, {"molecules": 1, "per_nm2": 0.9, "energy_of_adding_eV": {"r²SCAN+rVV10": -0.89, "rev-vdW-DF2": -0.76, "optB88-vdW": -1.08, "HSE06-D3(BJ)": -0.99, "ωB97M-V": -1.05}, "bonds_to_the_face": {"O–Al": {"for_each_molecule": 2.0, "mean_Å": 1.87}}, "heights_Å": [4.3], "spacing_Å": 10.4, "hidden_share": 0.51, "widest_opening_Å": 5.0, "charge_e": -0.89, "protons_on_the_face": {"O–H": 7}, "dipole_e_Å": 0.38, "levels_from_the_vacuum_eV": {"highest_filled": -5.65, "lowest_empty": -1.88}}, {"molecules": 2, "per_nm2": 1.8, "is": "the full layer", "bonds_to_the_face": {"O–Al": {"for_each_molecule": 1.5, "mean_Å": 1.88}}, "hydrogen_bonds": {"the face's O–H to its O": {"for_each_molecule": 1.5, "mean_Å": 1.82}}, "heights_Å": [5.2, 5.4], "spacing_Å": 6.5, "hidden_share": 0.93, "widest_opening_Å": 1.2, "charge_e": -0.87, "protons_on_the_face": {"O–H": 6}, "dipole_e_Å": 0.41, "levels_from_the_vacuum_eV": {"highest_filled": -5.41, "lowest_empty": -1.86}}, {"molecules": 3, "per_nm2": 2.7, "is": "one more than the full layer", "bonds_to_the_face": {"O–Al": {"for_each_molecule": 1.3, "mean_Å": 1.86}}, "hydrogen_bonds": {"the face's O–H to its O": {"for_each_molecule": 0.7, "mean_Å": 2.16}}, "heights_Å": [5.3, 6.5, 6.8], "spacing_Å": 4.1, "hidden_share": 1.0, "widest_opening_Å": 0.3, "charge_e": -0.88, "protons_on_the_face": {"O–H": 5}, "dipole_e_Å": -0.09, "levels_from_the_vacuum_eV": {"highest_filled": -5.1, "lowest_empty": -2.12}}]}, "full_layer": {"criterion": "By our own criterion the layer is full once further molecules would each gain over 1.0 eV less than the first, on average. That includes 0.1 eV, as its first molecule lies deeper than in the separate calculation on the clean face. The rest is, roughly and within bounds of our own, how much more weakly a molecule could bind and still be taken up and stay at 200 °C.", "molecules": 2, "per_nm2": 1.8, "count_by_each_method_among_the_listed_coverages": {"r²SCAN+rVV10": 2, "rev-vdW-DF2": 2, "optB88-vdW": 2, "HSE06-D3(BJ)": 2, "ωB97M-V": 2}}, "values": [{"quantity": "the energy of adding the first molecule", "eV": {"r²SCAN+rVV10": -0.89, "rev-vdW-DF2": -0.76, "optB88-vdW": -1.08, "HSE06-D3(BJ)": -0.99, "ωB97M-V": -1.05}, "agreement": "The slab's 5 methods with dispersion agree on the sign, and span 0.32 eV, or 36% of r²SCAN+rVV10's value."}, {"quantity": "the mean energy of adding a molecule, up to the full layer", "eV": {"r²SCAN+rVV10": -0.86, "rev-vdW-DF2": -0.74, "optB88-vdW": -1.12, "HSE06-D3(BJ)": -0.94, "ωB97M-V": -1.02}, "agreement": "The slab's 5 methods with dispersion agree on the sign, and span 0.38 eV, or 44% of r²SCAN+rVV10's value."}], "structure": {"about": "The full layer as r²SCAN+rVV10 relaxed it, in Å, without the hydrogens on carbon. The vacuum lies along +z.", "cell_in_the_plane": [[10.36, 0.0], [-0.07, 10.7]], "molecules": ["C 6.84 4.54 19.74; C 7.80 3.42 20.12; C 7.01 2.11 20.28; C 8.50 3.76 21.44; C 8.78 3.18 18.97; O 8.24 3.17 17.81; C 10.14 2.92 19.18; C 10.99 2.58 18.12; O 10.59 2.46 16.91; C 12.48 2.36 18.35; C 12.80 1.83 19.76; C 13.16 3.73 18.16; C 13.02 1.37 17.32", "C -0.86 9.88 20.03; C -0.10 8.55 19.91; C -1.09 7.43 19.54; C 0.52 8.22 21.27; C 0.91 8.63 18.75; O 0.46 8.99 17.63; C 2.26 8.32 18.99; C 3.30 8.35 18.06; O 3.15 8.52 16.80; C 4.75 8.23 18.55; C 5.47 7.18 17.71; C 4.88 7.86 20.03; C 5.41 9.60 18.33"], "atoms_of_the_face_that_they_are_bonded_to": "Al 2.85 8.35 14.95; Al 8.92 2.57 16.14"}, "run_times": ["search for a layer's packing with the learned potential PET-MAD and D3(BJ), 3 runs (143 to 207 atoms): 613 to 710 s each on 32 vCPUs (Intel Xeon).", "r²SCAN+rVV10 relaxation, with the learned potential PET-MAD choosing the steps, 3 runs (111 to 141 atoms): 16 to 207 s each on 16 vCPUs (AMD EPYC, Intel Xeon).", "r²SCAN+rVV10 single point, with a search for lower electronic states, 6 runs (111 to 201 atoms): 38 to 147 s each on 16 vCPUs (AMD EPYC, Intel Xeon).", "anneals by molecular dynamics, and relaxations with a learned potential, and not DFT, 3 runs (141 to 201 atoms): 147 to 162 s each on one shared H100.", "r²SCAN+rVV10 start of a relaxation, with the learned potential PET-MAD choosing the steps, 15 runs (141 to 201 atoms): 30 to 154 s each on 16 vCPUs (AMD EPYC, Intel Xeon).", "r²SCAN+rVV10 relaxation of a molecule in the DFT code, with the learned potential PET-MAD choosing the steps (33 atoms): 61 s on 16 vCPUs (Intel Xeon).", "r²SCAN+rVV10 single point of a molecule in the DFT code, with a search for lower electronic states (33 atoms): 50 s on 16 vCPUs (AMD EPYC).", "r²SCAN+rVV10 relaxation of a molecule in the DFT code, with the learned potential PET-MAD choosing the steps (3 atoms): 31 s on 8 vCPUs (Intel Xeon).", "r²SCAN+rVV10 single point of a molecule in the DFT code, with a search for lower electronic states (3 atoms): 46 s on 8 vCPUs (Intel Xeon).", "search for a layer's weakest molecule with the learned potential PET-MAD and D3(BJ) (175 atoms): 155 s on 16 vCPUs (AMD EPYC).", "rev-vdW-DF2 single point, with a search for lower electronic states, 5 runs (111 to 201 atoms): 28 to 192 s each on 16 vCPUs (AMD EPYC, Intel Xeon).", "optB88-vdW single point, with a search for lower electronic states, 5 runs (111 to 201 atoms): 30 to 116 s each on 16 vCPUs (AMD EPYC, Intel Xeon).", "HSE06-D3(BJ) single point, with a search for lower electronic states (111 atoms): 18 s on one H200.", "ωB97M-V single point, with a search for lower electronic states (111 atoms): 29 s on one H200.", "HSE06-D3(BJ) single point, with a search for lower electronic states, 4 runs (141 to 201 atoms): 155 to 528 s each on 16 vCPUs (AMD EPYC, Intel Xeon).", "ωB97M-V single point, with a search for lower electronic states, 4 runs (141 to 201 atoms): 411 to 1,228 s each on 16 vCPUs (AMD EPYC, Intel Xeon).", "rev-vdW-DF2 single point of a molecule in the DFT code, with a search for lower electronic states (33 atoms): 84 s on 16 vCPUs (Intel Xeon).", "optB88-vdW single point of a molecule in the DFT code, with a search for lower electronic states (33 atoms): 25 s on 16 vCPUs (AMD EPYC).", "HSE06-D3(BJ) single point of a molecule in the DFT code, with a search for lower electronic states (33 atoms): 12 s on one H100.", "ωB97M-V single point of a molecule in the DFT code, with a search for lower electronic states (33 atoms): 19 s on one H100.", "rev-vdW-DF2 single point of a molecule in the DFT code, with a search for lower electronic states (3 atoms): 33 s on 8 vCPUs (Intel Xeon).", "optB88-vdW single point of a molecule in the DFT code, with a search for lower electronic states (3 atoms): 33 s on 8 vCPUs (Intel Xeon).", "HSE06-D3(BJ) single point of a molecule in the DFT code, with a search for lower electronic states (3 atoms): 32 s on 8 vCPUs (Intel Xeon).", "ωB97M-V single point of a molecule in the DFT code, with a search for lower electronic states (3 atoms): 94 s on 8 vCPUs (Intel Xeon)."]}